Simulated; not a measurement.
{"formula": "Sc4Pt2ZnGa", "space_group": "R-3m", "property": "electric field gradients and quadrupole couplings", "method": {"name": "r²SCAN", "program": "our DFT code", "known_error": "These runs use's own PAW data, which differ from the ground state's."}, "notes": ["The gradients are for atoms at rest. Vzz is the tensor's principal value of largest size. A coupling is the size of eQVzz/h, for the isotope's tabulated quadrupole moment Q (Stone, IAEA, INDC(NDS)-0833, 2021). A site's number counts its element's sites in the structure's order.", "Spin–orbit coupling is left out, which can move the gradients at and beside Pt. In our tests it moved some heavy elements' by next to nothing, and Bi's in Bi₂Se₃ by over half.", "We haven't compared a gradient at Pt with measurement, so the known error doesn't cover it."], "caution": "Some of these results are doubtful; see the notes after them.", "structure": {"cell": {"a": 4.674, "c": 22.929}, "sites": [["Sc", "6c", 0, 0, 0.1246], ["Sc", "6c", 0, 0, 0.3746], ["Pt", "6c", 0, 0, 0.2509], ["Zn", "3a", 0, 0, 0], ["Ga", "3b", 0, 0, 0.5]], "relaxed_in": "r²SCAN", "starting_structure": "a calculated one from the Alexandria database"}, "values": {"sites": {"Sc1": {"Vzz_1e21_V_per_m2": 0.16, "asymmetry": 0.0, "isotope": "45Sc", "quadrupole_coupling_size_MHz": 0.877, "highest_NQR_line_MHz": 0.188}, "Sc2": {"Vzz_1e21_V_per_m2": -0.18, "asymmetry": 0.0, "isotope": "45Sc", "quadrupole_coupling_size_MHz": 0.957, "highest_NQR_line_MHz": 0.205}, "Pt": {"Vzz_1e21_V_per_m2": -0.01}, "Zn": {"Vzz_1e21_V_per_m2": -0.24, "asymmetry": 0.0, "isotope": "67Zn", "quadrupole_coupling_size_MHz": 0.699, "highest_NQR_line_MHz": 0.21}, "Ga": {"Vzz_1e21_V_per_m2": 0.28, "asymmetry": 0.0, "isotope": "69Ga", "quadrupole_coupling_size_MHz": 1.16, "highest_NQR_line_MHz": 0.58}}}, "ground_state": {"method": "r²SCAN", "program": "our DFT code", "energy_above_hull_meV_per_atom": 29, "magnetic_order": "none"}, "repeats": [{"of": "a calculation of field gradients", "report": ["Electric field gradients at Pt, by VASP in r²SCAN, for the crystal at rest. Vzz is the tensor's principal value of largest size, in 10²¹ V/m², and η its asymmetry. Every atom is held where it was in our DFT code's calculation of the field gradients.", "Pt: Vzz is under 0.005 in size, and is counted as zero, though the site's symmetry allows a gradient.", "Vzz at other sites: Sc1 +0.16, Sc2 −0.18, Zn −0.21, Ga +0.25.", "Spin–orbit coupling is left out, which can move the gradients at and beside Pt.", "The number of sites follows from the structure, which the repeat holds, so it isn't checked.", "In our repeats of about 150 crystals, VASP's gradients of over 10²¹ V/m² at Os to Hg differed in size from those of our DFT code by a median 19%, and were the larger four times in five."]}], "notes_on_the_results": {"notes": ["At Pt, a coarser mesh of k-points changes the gradient by 66%.", "By Löwdin's projections in our DFT code, Pt's d orbitals hold 8.99 electrons, and dxy + dx²−y² − (dxz + dyz)/2 − dz² is 0.00, with z along the axis of Vzz. These counts move charge from anions to cations, so they compare only between sites with like neighbours, and to about 0.03 electron. A positive imbalance makes Vzz more positive, but uneven p orbitals, which aren't counted, often outweigh it.", "The gradient at Pt is what is left of large parts that cancel.", "At Sc1, Sc2, Zn and Ga, a coarser mesh of k-points may change the gradient by up to a quarter, or by 0.04 × 10²¹ V/m² where it is small.", "At Pt the asymmetry comes out as 0.00, with Vzz along c (towards a neighbouring Sc). Only Vzz is given as a value, and it shows only that the gradient is near zero, since in a metal so small a one may be mostly the k-mesh's noise."]}, "run_times": {"this_property": ["Our DFT code, r²SCAN single point with electric field gradients (8 atoms, 2,916 k-points): 49 s on 4 vCPUs (Intel Xeon).", "Our DFT code, r²SCAN single point with electric field gradients on a coarser k-mesh as a check (8 atoms, 1,372 k-points): 28 s on 4 vCPUs (Intel Xeon).", "Our DFT code, r²SCAN single point (8 atoms, 784 k-points): 24 s on 4 vCPUs (AMD EPYC).", "Together these used 6.7 vCPU-minutes."]}}